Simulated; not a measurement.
{"formula": "Mg6Ga10Al", "space_group": "P-31m", "property": "plasma frequency and Fermi velocity", "method": {"name": "r²SCAN", "program": "The DFT code and BoltzTraP2 26.3.1", "known_error": "In our tests on 28 metals, its plasma frequencies missed the measured ones by 13% in the median and were mostly too high, most of all in the magnets Fe and FeSn, at 1.7 and 2.6 times the measured."}, "notes": ["BoltzTraP2 interpolated the bands from 1524 irreducible k-points. The sums over the Fermi surface are at 300 K, without spin–orbit coupling. The plasma frequency is Drude's, unscreened. All electrons are taken to have one mean free path λ, which isn't calculated. Correlations that make electrons heavier are left out."], "values": {"plasma_frequency_eV": 6.92, "rms_fermi_velocity_1e5_m_per_s": 9.78, "resistivity_times_mean_free_path_1e-16_ohm_m2": 10.6, "lowest_plasma_frequency_eV": 6.85, "highest_plasma_frequency_eV": 7.06, "resistivity_times_mean_free_path_along_best_axis_1e-16_ohm_m2": 10.2, "resistivity_times_mean_free_path_along_worst_axis_1e-16_ohm_m2": 10.8}, "structure": {"cell": {"a": 8.166, "c": 5.533}, "sites": [["Mg", "6k", 0.3625, 0, 0.1767], ["Ga", "2c", "1/3", "2/3", 0], ["Ga", "2d", "1/3", "2/3", 0.5], ["Ga", "6k", 0.2708, 0, 0.6632], ["Al", "1a", 0, 0, 0]], "relaxed_in": "r²SCAN", "starting_structure": "a calculated one from the Alexandria database"}, "ground_state": {"method": "r²SCAN", "program": "dft", "energy_above_hull_meV_per_atom": 146, "magnetic_order": "none"}, "notes_on_the_results": {"notes": ["The plasma frequency is 6.85 eV in the ab plane and 7.06 along c, with a root mean square of 6.92. On their own k-mesh, these sums have 0.36 states per eV and atom at the Fermi level.", "The resistivity times λ is 10.8 × 10⁻¹⁶ Ω m² in the ab plane and 10.2 along c, with a harmonic mean of 10.6."]}, "run_times": {"this_property": ["r²SCAN single point with band energies, 9 runs (17 atoms, 175 k-points): from 8 s (bands at 95 k-points) to 86 s (bands at 1,524 k-points) on 16 vCPUs, summing to 4.1 min.", "BoltzTraP2, band interpolation and Boltzmann transport, 5 runs (17 atoms): from 9 s (10 bands, 44 irreducible k-points) to 33 s (12 bands, 1,524 irreducible k-points) on 4 vCPUs (Intel Xeon), summing to 90 s.", "Together these used 71 vCPU-minutes."]}}